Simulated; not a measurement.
{"formula": "CaAg4Au", "space_group": "F-43m", "property": "Mössbauer parameters", "of": {"nucleus": "197Au"}, "method": {"name": "r²SCAN", "program": "dft", "known_error": "In our tests on ten salts, and no alloy, its splittings missed the measured ones by 0.4 mm/s on average, and by as much where they were small."}, "notes": ["The parameters are for atoms at rest. They are calculated with harder PAW data than usual. Velocities are for the γ ray of 77.3 keV.", "The values leave out spin–orbit coupling."], "values": {"sites": {"Au": {"isomer_shift_mm_per_s": null, "quadrupole_splitting_mm_per_s": 0}}}, "structure": {"cell": {"a": 7.787}, "sites": [["Ca", "4a", 0, 0, 0], ["Ag", "16e", 0.6247, 0.6247, 0.6247], ["Au", "4c", 0.25, 0.25, 0.25]], "relaxed_in": "r²SCAN", "starting_structure": "a calculated one from the Alexandria database"}, "ground_state": {"method": "r²SCAN", "program": "dft", "energy_above_hull_meV_per_atom": 73, "magnetic_order": "none"}, "notes_on_the_results": {"notes": ["At Au the isomer shift comes out as +2.19 mm/s.", "By Löwdin's projections, Au's d orbitals hold 9.80 electrons. These counts move charge from anions to cations, so they compare only between sites with like neighbours, and to about 0.03 electron.", "The isomer shift is against a source in Pt, from the density at the nucleus by a straight line that is fitted to the measured shifts of 12 sites. It misses those by nearly a fifth of their range, so the shift isn't given as a value."]}, "run_times": {"this_property": ["r²SCAN single point with electric field gradients, 2 runs (6 atoms, 800 eV cutoff): 31 s (12×12×12 k-mesh) and 70 s (15×15×15 k-mesh) on 4 vCPUs (AMD EPYC).", "r²SCAN single point (6 atoms, 9×9×9 k-mesh): 13 s on 4 vCPUs (AMD EPYC).", "Together these used 7.6 vCPU-minutes."]}}